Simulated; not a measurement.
{"formula": "Sr5Sb2OS", "space_group": "P4/mmm", "property": "electric field gradients and quadrupole couplings", "method": {"name": "r²SCAN+rVV10", "program": "dft", "known_error": "In our tests on 74 crystals, 83 quadrupole couplings of various elements lay typically 10% from the measured ones, and within 25% four times in five, though small ones can be far off."}, "notes": ["The gradients are for atoms at rest. Vzz is the tensor's principal value of largest size. A coupling is the size of eQVzz/h, for the isotope's tabulated quadrupole moment Q (Stone, IAEA, INDC(NDS)-0833, 2021). A site's number counts its element's sites in the structure's order.", "Spin–orbit coupling is left out, which can move the gradients at and beside Sb. In our tests it moved some heavy elements' by next to nothing, and Bi's in Bi₂Se₃ by over half.", "The remaining notes are on the crystal's structure and ground state.", "The gap in r²SCAN+rVV10 is typically 20 to 30% too narrow, by our tests.", "With spin–orbit coupling a gap in r²SCAN+rVV10 is usually too narrow, so it needn't be nearer the real one than the gap without."], "values": {"sites": {"Sr1": {"Vzz_1e21_V_per_m2": -6.3, "asymmetry": 0.0, "isotope": "87Sr", "quadrupole_coupling_size_MHz": 46.5, "highest_NQR_line_MHz": 7.74}, "Sr2": {"Vzz_1e21_V_per_m2": -13.7, "asymmetry": 0.3, "isotope": "87Sr", "quadrupole_coupling_size_MHz": 101, "highest_NQR_line_MHz": 16.7}, "Sr3": {"Vzz_1e21_V_per_m2": -2.06, "asymmetry": 0.0, "isotope": "87Sr", "quadrupole_coupling_size_MHz": 15.2, "highest_NQR_line_MHz": 2.54}, "Sb": {"Vzz_1e21_V_per_m2": 0.58, "asymmetry": 0.0, "Vzz_axis": "along c (towards a neighbouring Sr)", "isotope": "121Sb", "quadrupole_coupling_size_MHz": 7.68, "highest_NQR_line_MHz": 2.3}, "O": {"Vzz_1e21_V_per_m2": 4.75, "asymmetry": 0.0, "isotope": "17O", "quadrupole_coupling_size_MHz": 2.94, "highest_NQR_line_MHz": 0.882}, "S": {"Vzz_1e21_V_per_m2": -5.09, "asymmetry": 0.0, "isotope": "33S", "quadrupole_coupling_size_MHz": 8.54, "highest_NQR_line_MHz": 4.27}}}, "structure": {"cell": {"a": 4.852, "c": 11.596}, "sites": [["Sr", "1a", 0, 0, 0], ["Sr", "2e", 0, 0.5, 0.5], ["Sr", "2h", 0.5, 0.5, 0.2475], ["Sb", "2g", 0, 0, 0.2911], ["O", "1d", 0.5, 0.5, 0.5], ["S", "1c", 0.5, 0.5, 0]], "relaxed_in": "r²SCAN+rVV10", "starting_structure": "a calculated one from the Alexandria database"}, "ground_state": {"method": "r²SCAN+rVV10", "program": "dft", "energy_above_hull_meV_per_atom": 70, "magnetic_order": "none"}, "notes_on_the_results": {"notes": ["By Löwdin's projections, Sb's p orbital along the axis of Vzz holds 1.35 electrons, and the two across it 1.34 each on average. These counts move charge from anions to cations, so they compare only between sites with like neighbours, and to about 0.03 electron. In our tests an imbalance of under 0.2 electron followed the gradient poorly."]}, "run_times": {"this_property": ["r²SCAN+rVV10 single point with electric field gradients (9 atoms, 144 k-points): 17 s on 4 vCPUs (AMD EPYC).", "r²SCAN+rVV10 single point (9 atoms, 144 k-points): 15 s on 4 vCPUs (AMD EPYC).", "Together these used 2.1 vCPU-minutes."]}}